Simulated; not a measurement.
{"formula": "Zr2Nb2C3", "space_group": "C2/m", "property": "core-level shift in X-ray photoemission", "of": {"line": "Zr 3d", "reference": "zirconium, in space group 194"}, "method": {"name": "r²SCAN without spin–orbit coupling, with a core electron lifted to the Fermi level on one atom in a supercell of 42 atoms, and the valence electrons relaxed (ΔSCF). Our own script subtracts the reference crystal's result", "program": "VASP 6.6.1", "known_error": "In our tests on 43 lines of metals it missed the measured shifts by 0.3 eV on average, and Pd's and Pt's in intermetallics were about 0.6 too high."}, "notes": ["A positive shift is a higher binding energy than the reference's. The initial-state part is from the level's depth in the ground state, and the screening part is positive where the hole is screened less well than in the reference. Satellites, vibrations and surfaces are left out.", "The level's depth is from the crystal's own cell, and the screening part from two runs of the supercell with the same settings, with the hole and without. There the hole's atom is a species of its own, and the others may have softer PAW files.", "The reference was calculated at its measured structure."], "values": {"binding_energy_from_the_fermi_level_eV": 179.01, "binding_energy_shift_eV": 0.21, "initial_state_part_eV": -0.29, "screening_part_eV": 0.5, "counted_from": "the Fermi level", "reference_counted_from": "the Fermi level"}, "structure": {"cell": {"a": 10.967, "b": 3.273, "c": 5.547, "beta": 104.03}, "sites": [["Zr", "4i", 0.3804, 0, 0.1378], ["Nb", "4i", 0.1404, 0, 0.3539], ["C", "2a", 0, 0, 0], ["C", "4i", 0.2509, 0, 0.7458]], "relaxed_in": "r²SCAN", "starting_structure": "a calculated one from the Open Quantum Materials Database"}, "ground_state": {"method": "r²SCAN", "program": "our DFT code", "energy_above_hull_meV_per_atom": 0, "magnetic_order": "none"}, "run_times": {"this_property": ["VASP, r²SCAN ground state with its core levels, 2 runs: 45 s (2 atoms, 5,733 k-points) and 2.5 min (7 atoms, 972 k-points) on 16 vCPUs (AMD EPYC).", "VASP, r²SCAN ΔSCF core-level binding energy from a ground state and a core-hole run, 2 runs: 8.8 min (42 atoms, 45 k-points) and 9.2 min (36 atoms, 48 k-points) on 16 vCPUs (AMD EPYC).", "Together these used 5.6 vCPU-hours.", "Its runs, timed or not, include those on its reference."]}}